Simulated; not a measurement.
{"formula": "SrPd2GaAl", "space_group": "P4/nmm", "property": "electric field gradients and quadrupole couplings", "method": {"name": "r²SCAN", "program": "our DFT code", "known_error": "In our tests on 74 crystals, 83 quadrupole couplings of various elements lay typically 10% from the measured ones, and within 25% four times in five, though small ones can be far off."}, "notes": ["The gradients are for atoms at rest. Vzz is the tensor's principal value of largest size. A coupling is the size of eQVzz/h, for the isotope's tabulated quadrupole moment Q (Stone, IAEA, INDC(NDS)-0833, 2021). A site's number counts its element's sites in the structure's order."], "caution": "Some of these results are doubtful; see the notes after them.", "structure": {"origin_choice": 2, "cell": {"a": 4.38, "c": 10.398}, "sites": [["Sr", "2c", 0.25, 0.25, 0.2427], ["Pd", "2a", 0.75, 0.25, 0], ["Pd", "2c", 0.25, 0.25, 0.6287], ["Ga", "2c", 0.25, 0.25, 0.878], ["Al", "2b", 0.75, 0.25, 0.5]], "relaxed_in": "r²SCAN", "starting_structure": "a calculated one from the Open Quantum Materials Database"}, "values": {"sites": {"Sr": {"Vzz_1e21_V_per_m2": 0.99, "asymmetry": 0.0, "isotope": "87Sr", "quadrupole_coupling_size_MHz": 7.27, "highest_NQR_line_MHz": 1.21}, "Pd1": {"Vzz_1e21_V_per_m2": 7.49, "asymmetry": 0.0, "isotope": "105Pd", "quadrupole_coupling_size_MHz": 120, "highest_NQR_line_MHz": 35.9}, "Pd2": {"Vzz_1e21_V_per_m2": -2.29, "asymmetry": 0.0, "isotope": "105Pd", "quadrupole_coupling_size_MHz": 36.6, "highest_NQR_line_MHz": 11.0}, "Ga": {"Vzz_1e21_V_per_m2": -2.72, "asymmetry": 0.0, "isotope": "69Ga", "quadrupole_coupling_size_MHz": 11.2, "highest_NQR_line_MHz": 5.62}, "Al": {"Vzz_1e21_V_per_m2": -0.28, "asymmetry": 0.0, "Vzz_axis": "along c", "isotope": "27Al", "quadrupole_coupling_size_MHz": 1.0, "highest_NQR_line_MHz": 0.301}}}, "ground_state": {"method": "r²SCAN", "program": "our DFT code", "energy_above_hull_meV_per_atom": 36, "magnetic_order": "none"}, "notes_on_the_results": {"notes": ["At Al, a coarser mesh of k-points changes the gradient by 12%.", "By Löwdin's projections, Al's p orbital along the axis of Vzz holds 0.74 electrons, and the two across it 0.68 each on average. These counts move charge from anions to cations, so they compare only between sites with like neighbours, and to about 0.03 electron. In our tests an imbalance of under 0.2 electron followed the gradient poorly.", "The gradient at Pd1 and Pd2 is what is left of large parts that cancel. In our repeats of gradients over 0.3 × 10²¹ V/m² that passed our other checks, our DFT code's and VASP's sizes differed by over a quarter at 3 of 36 sites of Pd and 12 of 55 of Pt.", "At Sr, Pd1, Pd2 and Ga, a coarser mesh of k-points may change the gradient by up to a quarter, or by 0.04 × 10²¹ V/m² where it is small."]}, "run_times": {"this_property": ["Our DFT code, r²SCAN single point with electric field gradients, 2 runs (10 atoms): 17 s (968 k-points) and 19 s (1,960 k-points) on 16 vCPUs (Intel Xeon).", "Our DFT code, r²SCAN single point (10 atoms, 432 k-points): 43 s on 4 vCPUs (Intel Xeon).", "Together these used 12 vCPU-minutes."]}}